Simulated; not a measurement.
{"material": "amorphous Si₅₇Ge₄₃ oxide", "family": "silicate glasses and oxynitrides", "design": {"base": "Si", "second": "Ge", "second_percent": 43, "third": null, "third_percent": 0, "fourth": null, "fourth_percent": 0, "nitrogen": 0}, "nominal_atomic_percent": {"Ge": 14.33, "O": 66.67, "Si": 19.0}, "method": "One cell of this glass, which learned potentials quenched from the melt and DFT then relaxed. One cell's values scatter about the glass's. Springs kept the hot anions from pairing. So fast a quench leaves more disorder than a real glass has, and the composition may really crystallise or unmix. VASP then calculated the cells in r²SCAN+rVV10 at one k-point, without spin. A cell counts as relaxed if no force is over 0.15 eV/Å. A learned potential proposes how the ions follow a strain or a field, and directions in which it slides are pinned. That can leave one cell's modulus a fifth too high. The moduli are Voigt's averages, an upper bound. Neighbours are counted within 1.32 times the cation's usual distance to its three nearest anions, and their means are over the cations. The mean bond length averages each kind of bond's median. The formation energy is from the elements' crystals and molecules, whose runs had their own cutoff and k-meshes, with no correction. The electrons' responses are plain r²SCAN's. The spectrum is of independent electrons on a finer mesh, with the empty bands raised by HSE06's shift. Tauc's line is fitted where α is 30,000 to 200,000 per cm, and no gap is given where it ends well below the cells' lowest transitions. The index is at 633 nm, from ε∞ in a finite field, with that spectrum's dispersion.", "check_against_measurements": {"summary": "Against measurements on dense films and bulk glasses of oxides and oxynitrides, this method's mean error, and its root-mean-square error in a change, were: density 1% low and 5% (45 cases); Young's modulus 18% low and 21% (29 cases); index 1% high and 3% (34 cases); dielectric constant κ 3% low and 37% (76 cases); Tauc gap 13% low and 23% (31 cases, and 1 with no value). Over amorphous materials of all sorts, they were 1% high and 2% for 50 bond lengths, and 1% high and 13% for 53 coordination numbers. No formation energy or thermal conductivity was compared.", "properties": {"density": {"bar": "met", "least_change_taken_as_resolved": "12%"}, "Young's modulus": {"bar": "missed, with an error in a change of 21% (23% among films), against a bar of 11% and 64% for predicting no change", "least_change_taken_as_resolved": "26%"}, "refractive index": {"bar": "missed, with an error in a change of 4.1% among films, against a bar of 3.5% and 19% for predicting no change", "least_change_taken_as_resolved": "7%"}, "dielectric constant κ": {"bar": "missed, with an error in a change of 37% (45% among films), against a bar of 15% and 90% for predicting no change", "least_change_taken_as_resolved": "57%"}, "Tauc gap": {"bar": "missed, with an error in a change of 23%, against a bar of 9% and 39% for predicting no change", "least_change_taken_as_resolved": "26%"}, "mean bond length": {"bar": "missed, with an error in a change of 2.7% among films, against a bar of 2% and 22% for predicting no change", "least_change_taken_as_resolved": "4%"}, "mean coordination number": {"bar": "missed, with an error in a change of 13% (15% among films), against a bar of 10% and 69% for predicting no change", "least_change_taken_as_resolved": "17%"}}}, "atoms_in_the_cell": {"Ge": 15, "O": 68, "Si": 19}, "density_g_per_cm3": 2.634, "youngs_modulus_gpa": 41.932, "mean_coordination": 3.971, "mean_bond_length_angstrom": 1.678, "formation_energy_ev_per_atom": -2.394, "bulk_modulus_gpa": 28.312, "shear_modulus_gpa": 16.73, "failures": [], "structure_from_the_learned_potential": {"cubic_cell_side_angstrom": 11.982, "positions_angstrom": {"Ge": [[8.72, 7.14, 2.771], [1.67, 4.021, 11.093], [7.244, 9.962, 8.869], [3.831, 7.938, 10.467], [8.026, 7.518, 7.371], [10.735, 10.553, 0.098], [4.292, 9.982, 4.28], [10.652, 0.962, 10.172], [11.265, 5.261, 0.022], [9.989, 8.282, 5.28], [8.598, 0.423, 3.936], [7.132, 9.941, 2.741], [10.169, 4.938, 6.773], [7.554, 11.122, 11.953], [0.585, 4.692, 4.924]], "O": [[8.863, 3.156, 1.109], [10.053, 1.259, 4.433], [4.219, 2.807, 9.552], [4.021, 9.669, 10.54], [3.595, 11.143, 8.351], [10.879, 0.316, 11.792], [2.759, 6.669, 1.973], [11.5, 10.05, 1.582], [7.735, 1.495, 2.887], [10.464, 5.289, 1.522], [1.181, 5.082, 9.775], [9.03, 6.101, 7.366], [7.351, 8.216, 2.713], [11.434, 9.768, 10.677], [4.162, 2.545, 0.197], [5.994, 10.233, 4.043], [7.794, 1.657, 7.42], [6.722, 2.558, 9.581], [5.725, 4.366, 11.096], [1.942, 4.966, 5.99], [11.948, 3.067, 4.776], [1.682, 7.519, 6.999], [11.47, 11.876, 9.061], [6.423, 6.92, 7.116], [2.148, 7.641, 10.134], [5.727, 9.651, 8.037], [0.615, 7.944, 2.844], [8.126, 5.555, 2.309], [0.986, 5.395, 3.386], [3.982, 6.301, 6.825], [8.076, 8.422, 8.899], [9.027, 10.194, 0.115], [8.947, 1.046, 9.757], [6.361, 2.945, 1.353], [9.371, 6.89, 4.384], [2.574, 7.111, 4.594], [5.694, 0.064, 6.986], [0.56, 9.628, 8.209], [2.015, 2.361, 10.735], [10.721, 9.315, 4.072], [4.063, 10.144, 5.991], [4.34, 7.25, 11.979], [11.17, 4.494, 8.128], [11.284, 5.653, 5.636], [8.501, 8.691, 6.135], [3.142, 9.744, 3.156], [1.716, 10.956, 10.167], [2.892, 5.089, 11.734], [11.231, 2.588, 9.976], [7.694, 0.079, 5.347], [4.748, 4.974, 1.449], [10.039, 7.924, 1.907], [11.126, 8.185, 6.568], [5.554, 4.815, 8.465], [9.608, 3.445, 6.023], [8.053, 11.088, 7.81], [8.971, 3.521, 8.869], [7.719, 0.859, 0.274], [3.837, 0.362, 10.688], [0.128, 6.725, 11.557], [6.488, 10.487, 1.209], [11.893, 7.202, 8.902], [10.208, 4.94, 10.652], [4.785, 7.223, 9.209], [6.881, 10.748, 10.389], [8.61, 10.859, 3.094], [9.729, 3.735, 3.477], [0.397, 3.947, 0.285]], "Si": [[0.305, 10.537, 9.512], [7.314, 0.221, 6.884], [10.321, 2.849, 4.679], [3.305, 10.999, 9.941], [9.259, 4.386, 2.096], [4.772, 10.754, 7.323], [0.331, 8.13, 7.637], [1.745, 6.839, 3.204], [3.666, 6.021, 0.825], [8.118, 2.164, 8.911], [7.682, 2.049, 1.372], [10.436, 3.902, 9.435], [11.244, 8.796, 2.596], [2.553, 6.482, 6.11], [5.165, 6.314, 7.93], [0.865, 6.666, 10.089], [5.242, 3.724, 0.534], [3.59, 1.95, 10.782], [5.576, 3.693, 9.624]]}}, "structure_relaxed_by_dft": {"cubic_cell_side_angstrom": 11.956, "positions_angstrom": {"Ge": [[8.697, 7.11, 2.73], [1.675, 4.026, 11.097], [7.222, 9.923, 8.828], [3.835, 7.928, 10.451], [7.975, 7.486, 7.321], [10.719, 10.547, 0.098], [4.277, 9.914, 4.238], [10.645, 0.994, 10.168], [11.255, 5.274, 0.094], [9.941, 8.245, 5.259], [8.599, 0.381, 3.907], [7.117, 9.909, 2.704], [10.145, 4.915, 6.768], [7.536, 11.105, 11.892], [0.567, 4.683, 4.878]], "O": [[8.9, 3.116, 1.118], [10.051, 1.229, 4.391], [4.19, 2.83, 9.544], [4.04, 9.658, 10.503], [3.6, 11.132, 8.318], [10.858, 0.342, 11.791], [2.765, 6.658, 1.975], [11.466, 10.059, 1.593], [7.715, 1.438, 2.859], [10.473, 5.261, 1.611], [1.152, 5.088, 9.79], [8.941, 6.039, 7.307], [7.317, 8.18, 2.679], [11.427, 9.757, 10.656], [4.189, 2.544, 0.204], [5.973, 10.231, 3.999], [7.821, 1.648, 7.389], [6.69, 2.525, 9.528], [5.746, 4.36, 11.063], [1.911, 4.932, 5.971], [11.921, 3.056, 4.679], [1.608, 7.473, 6.993], [11.467, 11.885, 9.055], [6.364, 6.912, 7.059], [2.15, 7.641, 10.109], [5.71, 9.609, 7.981], [0.62, 7.951, 2.822], [8.087, 5.532, 2.247], [0.968, 5.407, 3.352], [3.922, 6.283, 6.848], [8.053, 8.377, 8.86], [9.01, 10.176, 0.074], [8.941, 1.045, 9.737], [6.393, 2.967, 1.354], [9.339, 6.853, 4.347], [2.545, 7.092, 4.604], [5.707, 0.065, 6.968], [0.539, 9.617, 8.178], [2.01, 2.356, 10.75], [10.706, 9.285, 4.078], [4.048, 10.143, 5.946], [4.352, 7.259, 0.014], [11.138, 4.542, 8.151], [11.242, 5.639, 5.612], [8.425, 8.659, 6.073], [3.138, 9.576, 3.121], [1.73, 10.937, 10.136], [2.924, 5.097, 11.685], [11.221, 2.627, 9.996], [7.705, 0.048, 5.323], [4.756, 4.971, 1.454], [10.013, 7.923, 1.88], [11.012, 8.141, 6.609], [5.549, 4.801, 8.43], [9.653, 3.372, 6.064], [8.06, 11.044, 7.784], [8.95, 3.534, 8.893], [7.697, 0.872, 0.235], [3.851, 0.37, 10.661], [0.146, 6.74, 11.594], [6.468, 10.477, 1.18], [11.829, 7.216, 8.941], [10.185, 4.957, 10.698], [4.793, 7.192, 9.21], [6.845, 10.732, 10.333], [8.62, 10.794, 3.053], [9.603, 3.725, 3.534], [0.43, 3.966, 0.349]], "Si": [[0.314, 10.53, 9.485], [7.328, 0.211, 6.86], [10.297, 2.817, 4.669], [3.318, 10.986, 9.91], [9.23, 4.36, 2.116], [4.768, 10.735, 7.281], [0.277, 8.108, 7.646], [1.742, 6.847, 3.194], [3.68, 6.021, 0.831], [8.111, 2.163, 8.888], [7.688, 2.035, 1.359], [10.412, 3.938, 9.46], [11.215, 8.79, 2.588], [2.505, 6.452, 6.114], [5.138, 6.296, 7.911], [0.852, 6.679, 10.109], [5.262, 3.731, 0.535], [3.587, 1.951, 10.773], [5.567, 3.685, 9.592]]}}, "run_times": ["melt and quench on the learned potential PET-MAD-S 1.6 (with VASP's single points, to correct its pressure), 6 runs (99 to 102 atoms): 5,716 to 10,132 s each on 4 vCPUs (AMD EPYC, Intel Xeon).", "r²SCAN+rVV10 relaxation in VASP, 6 runs (99 to 102 atoms): 743 to 1,730 s each on 16 vCPUs (AMD EPYC, Intel Xeon).", "r²SCAN response to a field in VASP, 4 runs (99 to 102 atoms): 1,132 to 2,734 s each on 16 vCPUs (AMD EPYC, Intel Xeon).", "r²SCAN response to a field in VASP (again, by damped steps, as the Born charges had missed their sum rule), 2 runs (99 atoms): 1,848 to 2,620 s each on 16 vCPUs (AMD EPYC, Intel Xeon).", "r²SCAN+rVV10 force constants in VASP, 4 runs (99 to 102 atoms): 1,368 to 1,803 s each on 16 vCPUs (AMD EPYC, Intel Xeon).", "r²SCAN+rVV10 elastic constants in VASP, 6 runs (99 to 102 atoms): 1,894 to 3,106 s each on 16 vCPUs (AMD EPYC, Intel Xeon).", "HSE06 levels in VASP, 4 runs (99 to 102 atoms): 205 to 400 s each on 16 vCPUs (AMD EPYC).", "r²SCAN optical spectrum in VASP, 4 runs (99 to 102 atoms): 648 to 1,313 s each on 16 vCPUs (AMD EPYC, Intel Xeon)."]}